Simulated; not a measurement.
{"material": "amorphous SiO₂/largely crystalline HfO₂ with an oxide layer of 50% Ho and 50% Lu", "family": "dipole layers between amorphous silica and largely crystalline hafnia", "design": {"dopant": "Lu", "codopant": "Ho", "share": 50}, "added_cations_1e14_per_cm2": {"Ho": 3.63, "Lu": 3.63}, "method": "Learned potentials made this structure. NEP89 quenched the two films, and PET-MAD relaxed them, and then, with every mass set to 25 u, melted the middle of the stack at 5000 K, held it at 3200 K for 4.5 ps, cooled it to 1400 K in 9 ps and then to 100 K, and relaxed it. r²SCAN in our DFT code at 500 eV (PAW, Γ point, dipole correction) then relaxed it for up to 12 steps, towards 0.12 eV/Å. Atoms tagged 0 stayed where the potentials put them, and those tagged 2 moved as one body. The undoped stacks' and crystalline oxides' values were calculated beforehand in our DFT code, with the same PAW files. A threshold shift is the vacuum step of a blank, which is the same stack with a layer of HfO₂, less this stack's. The learned potential is poor for open 4f shells, so it melted Y in place of Ho, and only the DFT relaxation tells the two apart. There Ho is trivalent, with its 4f electrons held in the core, so their levels are left out of the gap.", "check_against_measurements": "This method missed its check: for six elements, differences between mean shifts were 0.32 V off, where 0.25 was allowed and predicting no change gives 0.44. That supports a large change's direction, and not its size. The other quantities are unchecked. No measured shift was compared for Ho. No measured shift was compared for Lu.", "limits": "There is no silicon channel, gate metal or fixed charge, and the layer was put at the interface by hand. The potentials have no explicit long-range electrostatics. PET-MAD's energies favour large dipoles more than r²SCAN's do, so it probably exaggerates differences between layers. The slab's free faces can set its gap. The melt's height is fixed by an assumed volume for each oxide, which the added thickness mostly repeats.", "note": "This is one small glass. Its step scatters from glass to glass by 0.6 to 1.2 V, depending on the layer, so only the mean of many is a prediction. A state's shares are as our DFT code divides it among the atoms, and another division would give other shares.", "caution": "Some of these results are doubtful; see the notes after them.", "zero_of_the_shifts": "The blank only adds HfO₂ to HfO₂, which should shift nothing, yet its vacuum step lies 0.26 ± 0.05 V from that of the stack with no layer, for an unknown cause. So the zero of these shifts is unsure by about that much, and those from the blank were mostly more negative than the measured ones. This layer's mean shift is negative from the blank and positive from the stack with no layer, so the calculation doesn't show which way it moves a threshold.", "threshold_shift_of_all_cells_V": {"mean": -0.219, "standard_error": 0.072, "cells": 128, "mean_from_the_stack_with_no_layer": 0.046}, "r2SCAN": {"vacuum_step_hafnia_less_silica_eV": -2.288, "slab_gap_eV": 3.843, "highest_filled_state_shares": {"O": 0.93, "Si": 0.02, "Hf": 0.0, "Lu": 0.05, "Ho": 0.01}, "lowest_empty_state_shares": {"O": 0.39, "Si": 0.0, "Hf": 0.61, "Lu": 0.0, "Ho": 0.0}, "threshold_shift_V": 0.695, "largest_force_left_eV_per_angstrom": 0.355, "dopants": {"Ho": {"effective_coordination_number": 4.83, "oxygen_bond_angstrom": 2.221, "share_of_its_oxygens_on_Si": 0.6, "share_of_its_oxygens_on_Hf": 0.35}, "Lu": {"effective_coordination_number": 5.1, "oxygen_bond_angstrom": 2.211, "share_of_its_oxygens_on_Si": 0.65, "share_of_its_oxygens_on_Hf": 0.35}}, "Si_O_Si_bridges": 38, "oxygens_on_one_Si": 20, "O_O_bonds": 0}, "structure_from_the_learned_potentials": {"cell_angstrom": [10.5, 10.5, 29.0], "elements": "O O O Si O Si O Si O O O Si Si O Si O Si O O Si O O O Si Si O O O Si Si O Si O Si O Si O Si O Si O O Si O Si O O O O Si O O O O O O O O O O Si O Si O Si O O O O O Si O O O O O Hf O Hf Hf Hf Hf O O O O Hf O O Hf O O Hf O O Hf O O Hf O O O Hf O O O O Hf O Hf Hf O O O Hf O Hf O Hf O Hf O O Hf O O O O O O O O O O Hf Hf O Hf O Hf O O Hf O O O O Lu Ho Ho O Lu Ho O O O O Lu O Ho O O Lu O", "tags": "00010110010111000001011011011100011010101001101101001010110000110101000111112111221121212222221222112111212122122211121211122221211211212212211211111111111111111111", "positions_angstrom": [[5.747, 2.725, 7.633], [1.735, 3.892, 5.665], [0.318, 4.396, 7.811], [6.053, 3.226, 9.17], [6.294, 5.914, 7.493], [3.464, 4.028, 10.598], [0.979, 6.556, 9.398], [0.259, 4.372, 6.184], [9.318, 0.576, 5.403], [8.77, 8.529, 11.244], [5.131, 6.697, 5.398], [8.709, 6.849, 14.158], [0.788, 4.91, 9.292], [10.469, 2.14, 17.615], [8.843, 1.992, 6.063], [10.344, 5.91, 5.78], [7.461, 5.685, 8.595], [9.013, 8.357, 6.043], [1.593, 8.544, 7.767], [5.253, 8.762, 11.81], [6.5, 4.325, 5.442], [5.304, 8.853, 10.135], [8.285, 8.412, 14.254], [5.953, 2.95, 6.044], [1.389, 8.117, 9.313], [3.932, 8.155, 12.496], [3.918, 0.04, 8.63], [2.219, 4.169, 9.567], [10.21, 9.108, 11.714], [4.141, 8.917, 9.033], [9.634, 3.344, 5.573], [9.035, 6.769, 6.245], [1.346, 0.962, 8.435], [0.215, 2.5, 15.991], [5.591, 10.219, 12.38], [6.416, 5.857, 5.864], [0.508, 9.094, 10.274], [2.049, 9.017, 6.284], [3.632, 2.67, 11.515], [10.226, 0.905, 8.466], [7.475, 6.408, 10.06], [4.352, 7.884, 7.736], [3.193, 3.701, 6.393], [10.189, 4.476, 10.341], [7.826, 7.222, 11.445], [0.735, 9.336, 5.427], [2.891, 8.292, 9.887], [8.626, 6.345, 12.582], [9.304, 1.963, 7.632], [4.164, 7.763, 16.223], [8.743, 6.346, 7.818], [9.842, 10.011, 7.739], [0.657, 8.252, 12.739], [4.4, 3.028, 5.48], [9.119, 2.526, 12.652], [3.531, 5.275, 6.874], [4.83, 4.176, 9.675], [3.144, 5.14, 11.742], [7.236, 1.981, 5.728], [2.794, 10.474, 6.392], [9.833, 9.723, 6.139], [7.792, 6.409, 5.29], [9.139, 1.24, 13.558], [7.659, 0.867, 14.101], [3.943, 6.858, 6.5], [9.751, 1.098, 9.971], [7.516, 4.09, 8.912], [10.185, 6.937, 14.89], [2.828, 7.73, 5.686], [3.059, 2.506, 7.515], [2.815, 0.906, 7.745], [6.426, 7.645, 12.116], [5.531, 5.354, 19.472], [4.368, 2.276, 17.82], [7.154, 10.405, 17.852], [0.298, 7.711, 17.911], [0.424, 5.52, 23.28], [7.76, 5.824, 14.957], [9.146, 9.157, 18.371], [0.283, 1.395, 19.543], [2.175, 8.184, 22.175], [7.423, 5.521, 23.28], [5.647, 7.896, 20.079], [0.644, 10.13, 18.72], [7.424, 6.773, 21.696], [5.0, 9.224, 16.27], [9.173, 8.184, 22.178], [5.664, 0.125, 19.887], [7.421, 4.049, 21.892], [5.67, 2.933, 22.182], [0.422, 9.299, 21.892], [9.172, 4.373, 23.707], [7.424, 0.268, 23.286], [7.421, 1.522, 21.704], [2.283, 5.397, 19.723], [0.423, 0.267, 23.286], [5.678, 9.621, 23.708], [2.173, 4.371, 23.71], [4.013, 1.377, 19.566], [2.142, 2.131, 19.927], [7.426, 9.302, 21.889], [0.414, 5.07, 17.993], [9.204, 3.995, 18.191], [7.374, 7.947, 18.128], [5.668, 1.565, 23.658], [4.864, 6.895, 15.096], [2.171, 6.813, 23.648], [0.487, 6.406, 19.539], [5.673, 6.816, 23.65], [3.922, 5.52, 23.278], [5.854, 3.811, 18.153], [3.92, 4.047, 21.89], [9.171, 9.619, 23.71], [9.174, 1.563, 23.658], [1.984, 8.953, 17.877], [9.189, 5.373, 19.789], [5.899, 5.24, 14.82], [2.17, 1.561, 23.661], [7.447, 6.486, 19.529], [5.67, 4.375, 23.704], [5.626, 9.171, 18.469], [2.215, 5.452, 14.304], [7.535, 5.121, 17.945], [2.171, 2.93, 22.185], [0.423, 6.772, 21.695], [3.923, 6.773, 21.695], [2.175, 9.618, 23.705], [4.114, 1.667, 14.243], [9.175, 6.814, 23.652], [9.173, 7.877, 20.03], [2.248, 7.978, 19.854], [0.423, 1.52, 21.703], [9.006, 0.178, 19.73], [9.935, 3.925, 15.966], [9.171, 2.932, 22.184], [3.851, 6.498, 19.684], [3.92, 1.522, 21.703], [5.676, 8.184, 22.176], [5.67, 2.677, 20.026], [3.925, 0.268, 23.286], [3.928, 9.3, 21.892], [9.228, 2.73, 19.949], [7.349, 1.28, 19.521], [0.423, 4.047, 21.893], [6.513, 2.301, 10.411], [9.237, 9.589, 16.417], [3.596, 10.203, 18.387], [0.934, 5.688, 15.977], [3.095, 3.57, 13.589], [3.335, 1.116, 16.115], [4.326, 7.469, 17.868], [5.46, 1.754, 12.492], [8.835, 2.881, 10.577], [5.293, 3.998, 13.456], [5.222, 4.373, 16.387], [2.532, 7.613, 16.203], [1.734, 10.061, 16.132], [2.397, 6.871, 12.682], [7.478, 2.61, 18.005], [7.234, 9.792, 15.499], [10.13, 1.37, 14.91], [1.797, 2.69, 15.622], [0.092, 9.214, 14.854], [9.93, 10.399, 12.817]]}, "structure_after_r2SCAN": {"cell_angstrom": [10.5, 10.5, 29.0], "elements": "O O O Si O Si O Si O O O Si Si O Si O Si O O Si O O O Si Si O O O Si Si O Si O Si O Si O Si O Si O O Si O Si O O O O Si O O O O O O O O O O Si O Si O Si O O O O O Si O O O O O Hf O Hf Hf Hf Hf O O O O Hf O O Hf O O Hf O O Hf O O Hf O O O Hf O O O O Hf O Hf Hf O O O Hf O Hf O Hf O Hf O O Hf O O O O O O O O O O Hf Hf O Hf O Hf O O Hf O O O O Lu Ho Ho O Lu Ho O O O O Lu O Ho O O Lu O", "tags": "00010110010111000001011011011100011010101001101101001010110000110101000111112111221121212222221222112111212122122211121211122221211211212212211211111111111111111111", "positions_angstrom": [[5.747, 2.725, 7.633], [1.735, 3.892, 5.665], [0.318, 4.396, 7.811], [6.073, 3.208, 9.152], [6.294, 5.914, 7.493], [3.514, 4.017, 10.59], [1.011, 6.522, 9.362], [0.259, 4.372, 6.184], [9.318, 0.576, 5.403], [8.604, 8.377, 11.04], [5.131, 6.697, 5.398], [8.662, 6.657, 13.847], [0.824, 4.893, 9.28], [10.387, 1.64, 17.123], [8.843, 1.992, 6.063], [10.344, 5.91, 5.78], [7.461, 5.685, 8.595], [9.013, 8.357, 6.043], [1.593, 8.544, 7.767], [5.14, 8.584, 11.875], [6.5, 4.325, 5.442], [5.223, 8.915, 10.237], [8.185, 8.193, 13.802], [5.953, 2.95, 6.044], [1.389, 8.074, 9.271], [3.749, 8.109, 12.5], [3.918, 0.04, 8.63], [2.269, 4.202, 9.571], [10.064, 8.962, 11.428], [4.117, 8.922, 9.045], [9.634, 3.344, 5.573], [9.035, 6.769, 6.245], [1.346, 0.962, 8.435], [0.192, 2.06, 15.551], [5.715, 9.861, 12.677], [6.416, 5.857, 5.864], [0.363, 9.056, 10.039], [2.049, 9.017, 6.284], [3.615, 2.6, 11.412], [10.226, 0.905, 8.466], [7.241, 6.407, 9.975], [4.352, 7.884, 7.736], [3.193, 3.701, 6.393], [10.226, 4.485, 10.338], [7.651, 7.112, 11.35], [0.735, 9.336, 5.427], [2.856, 8.317, 9.885], [8.476, 6.083, 12.318], [9.304, 1.963, 7.632], [4.033, 7.358, 15.48], [8.743, 6.346, 7.818], [9.842, 10.011, 7.739], [0.551, 8.114, 12.416], [4.4, 3.028, 5.48], [9.247, 2.472, 12.466], [3.531, 5.275, 6.874], [4.884, 4.166, 9.685], [3.298, 5.097, 11.793], [7.236, 1.981, 5.728], [2.794, 10.474, 6.392], [9.833, 9.723, 6.139], [7.792, 6.409, 5.29], [9.098, 1.1, 13.19], [7.559, 0.878, 13.644], [3.943, 6.858, 6.5], [9.744, 1.097, 9.96], [7.516, 4.09, 8.912], [10.175, 6.757, 14.422], [2.828, 7.73, 5.686], [3.059, 2.506, 7.515], [2.815, 0.906, 7.745], [6.231, 7.375, 12.074], [5.349, 4.82, 18.826], [4.184, 1.8, 17.254], [6.768, 10.027, 17.117], [0.262, 7.075, 17.226], [0.267, 4.908, 22.642], [7.841, 5.656, 14.798], [9.094, 8.547, 17.728], [0.136, 0.772, 18.947], [2.018, 7.572, 21.537], [7.266, 4.909, 22.642], [5.468, 7.326, 19.416], [0.549, 9.482, 18.213], [7.267, 6.161, 21.058], [4.916, 8.746, 15.609], [9.016, 7.572, 21.54], [5.51, -0.457, 19.299], [7.264, 3.437, 21.254], [5.513, 2.321, 21.544], [0.265, 8.687, 21.254], [9.015, 3.761, 23.069], [7.268, -0.344, 22.648], [7.264, 0.91, 21.066], [2.154, 4.845, 19.146], [0.266, -0.344, 22.648], [5.521, 9.009, 23.07], [2.016, 3.759, 23.072], [3.864, 0.822, 18.962], [1.988, 1.537, 19.326], [7.269, 8.69, 21.251], [0.273, 4.441, 17.53], [9.015, 3.415, 17.671], [7.248, 7.48, 17.55], [5.511, 0.953, 23.02], [4.743, 6.322, 14.503], [2.014, 6.201, 23.01], [0.339, 5.824, 18.956], [5.516, 6.204, 23.012], [3.765, 4.908, 22.64], [5.67, 3.279, 17.545], [3.763, 3.435, 21.252], [9.014, 9.008, 23.072], [9.018, 0.951, 23.02], [1.91, 8.408, 17.237], [8.986, 4.788, 19.213], [6.068, 4.863, 14.467], [2.013, 0.949, 23.023], [7.274, 5.953, 18.894], [5.513, 3.763, 23.066], [5.47, 8.667, 17.807], [2.006, 4.965, 14.144], [7.362, 4.605, 17.316], [2.014, 2.318, 21.547], [0.266, 6.16, 21.057], [3.766, 6.161, 21.057], [2.018, 9.006, 23.067], [4.216, 1.398, 13.946], [9.018, 6.202, 23.014], [9.076, 7.257, 19.397], [2.097, 7.423, 19.254], [0.266, 0.908, 21.065], [8.806, -0.425, 19.003], [9.788, 3.416, 15.479], [9.014, 2.321, 21.546], [3.684, 5.98, 19.029], [3.763, 0.91, 21.065], [5.519, 7.572, 21.538], [5.527, 2.113, 19.398], [3.768, -0.344, 22.648], [3.771, 8.688, 21.254], [9.044, 2.102, 19.357], [7.17, 0.71, 18.844], [0.266, 3.436, 21.255], [6.558, 2.198, 10.313], [9.042, 9.257, 15.927], [3.476, 9.695, 17.754], [0.555, 5.238, 15.55], [3.281, 3.361, 13.491], [3.254, 0.642, 15.619], [3.964, 7.03, 17.155], [5.603, 1.534, 12.277], [8.863, 2.909, 10.454], [5.632, 3.624, 13.086], [5.025, 3.899, 15.792], [2.433, 7.419, 15.23], [1.563, 9.736, 15.731], [2.277, 6.687, 12.823], [7.315, 2.106, 17.377], [6.956, 9.609, 14.779], [10.063, 0.936, 14.534], [1.761, 2.224, 15.192], [-0.014, 9.07, 14.404], [9.766, 10.248, 12.446]]}, "notes_on_the_results": {"known_limit": "Where our DFT code holds a lanthanide's 4f shell in the core, it uses pslibrary's PAW files with an added f projector. That projector was set by agreement with VASP, so a repeat in VASP isn't wholly independent. "}, "run_times": ["melt and quench of 2 cells with the learned potential PET-MAD, 64 runs (164 atoms): 3,390 to 8,119 s each on 4 vCPUs (AMD EPYC).", "r²SCAN relaxation in our DFT code, 128 runs (164 atoms): 139 to 1,400 s each on 16 vCPUs (AMD EPYC, Intel Xeon).", "HSE06 single point in our DFT code, 4 runs (164 atoms): 642 to 1,086 s each on 16 vCPUs (AMD EPYC, Intel Xeon)."]}